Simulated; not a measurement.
{"formula": "Sr2Cu2Sn", "space_group": "C2/c", "property": "relaxed structure and formation energy", "method": {"name": "r²SCAN", "program": "dft", "known_error": "On alloys and other crystals with few anions or none in our tests, it missed measured formation enthalpies by 0.05 eV per atom and volumes by 1.5% on average. Its competing phases and elements may have used any of our builds. Put on one zero, their energies agreed within 0.13 meV per atom in nine of ten, but about one magnetic run in fifty ended in another state."}, "notes": ["A learned potential took the relaxation's first steps, and DFT finished it. No distortion of lower symmetry was looked for, except any that an order of spins or orbitals brings, so the crystal may be unstable against one.", "The values with spin–orbit coupling rest on a further run, with no atom moved. All the others leave it out.", "The hull is built from a list of measured and predicted phases of these elements, in the same method. Most of those were relaxed by a learned potential and then loosely by DFT, which in a few left the potential's cell as it was.", "In our tests the cohesive energies of 22 transition metals missed by 0.4 eV per atom on average, and a compound carries its elements' errors in proportion.", "The states at the Fermi level are averaged over about 0.1 eV.", "The formation energy is relative to fcc Sr (ferromagnetic in r²SCAN, unlike the real metal; the moments lower that metal by about 8 meV per Sr atom), fcc Cu and grey Sn.", "Our list of phases has no other structure of this formula, so none was compared.", "r²SCAN puts grey tin, the reference for Sn, about 0.1 eV per atom too far below white tin, the metal (against the real difference in Mehl et al., arXiv:2010.07168). So a metal's formation energy can be about 0.1 eV too high for each Sn atom, as our fit to measured intermetallics also finds, with a wide scatter. That changes its energy above the hull only where elemental Sn is a competing phase."], "structure": {"cell": {"a": 10.222, "b": 5.92, "c": 8.477, "beta": 104.07}, "sites": [["Sr", "8f", 0.149, 0.1438, 0.1493], ["Cu", "8f", 0.1433, 0.3581, 0.4971], ["Sn", "4e", 0, 0.6425, 0.25]], "relaxed_in": "r²SCAN", "before_relaxation": {"source": "a calculated one from the Alexandria database", "space_group": "C2/c", "cell": {"a": 10.324, "b": 5.974, "c": 8.511, "beta": 104.05}, "sites": [["Sr", "8f", 0.1491, 0.142, 0.1495], ["Cu", "8f", 0.1425, 0.3581, 0.4968], ["Sn", "4e", 0, 0.6421, 0.25]]}}, "values": {"formation_energy_eV_per_atom": -0.329, "energy_above_hull_meV_per_atom": 123, "cohesive_energy_eV_per_atom": 3.26, "band_gap_eV": 0.0, "states_at_fermi_level_per_eV_per_atom": 0.18, "unenhanced_sommerfeld_coefficient_mJ_per_K2_per_mol_of_atoms": 0.43, "density_g_per_cm3": 5.62, "volume_Å3_per_atom": 24.88, "magnetic_order": "none", "formation_energy_with_spin_orbit_eV_per_atom": -0.329, "band_gap_with_spin_orbit_eV": 0.0, "states_at_fermi_level_with_spin_orbit_per_eV_per_atom": 0.18, "dimensions_of_bonding": 3, "is_polar": false, "nearest_neighbours_Å": {"Cu–Cu": 2.52, "Cu–Sn": 2.81, "Sr–Cu": 3.19}, "neighbours": {"Sr": "6 Cu at 3.19 to 3.23 Å, 4 Sn at 3.48 to 3.59 Å and 5 Sr (2 at 3.77, 1 at 3.84 and 2 at 3.85 Å)", "Cu": "1 Cu at 2.52 Å, 2 Sn at 2.81 and 2.88 Å and 6 Sr at 3.19 to 3.23 Å", "Sn": "4 Cu (2 at 2.81 and 2 at 2.88 Å) and 8 Sr at 3.48 to 3.59 Å [distorted icosahedron]"}, "lowest_mixture_of_other_formulas": [{"formula": "Sr2Sn", "space_group": "Pnma", "share_of_atoms": 0.6, "formation_energy_eV_per_atom": -0.753, "structure_is_from": "the Materials Project"}, {"formula": "Cu", "share_of_atoms": 0.4}], "energy_above_that_mixture_meV_per_atom": 123}, "notes_on_the_results": {"notes": ["No lower state came from starting with parallel spins.", "It has no gap, as the valence and conduction bands overlap, by at least 0.40 eV.", "With spin–orbit coupling it has no gap, as the valence and conduction bands overlap by at least 0.40 eV. Without it there is none, as they overlap by at least 0.40 eV. The two overlaps come from different k-points, so a change in them needn't all be the coupling's."]}, "run_times": {"relaxation_and_ground_state": ["The learned potential PET-MAD, first guess at the structure, which DFT may not use (10 atoms): 9 s on 4 vCPUs (AMD EPYC).", "r²SCAN single point, 2 runs (10 atoms): 8 s (147 k-points, light settings) and 14 s (48 k-points, spin-polarised) on 4 vCPUs (AMD EPYC).", "r²SCAN single point, 3 runs (10 atoms): from 6 s (147 k-points, spin-polarised, light settings) to 24 s (405 k-points) on 16 vCPUs, summing to 39 s.", "r²SCAN relaxation (10 atoms, 192 k-points, 5 steps): 10 s on 16 vCPUs (AMD EPYC).", "r²SCAN single point with band energies, 3 runs (10 atoms, 192 k-points): from 12 s (bands at 26 k-points) to 26 s (bands at 268 k-points) on 16 vCPUs (Intel Xeon), summing to 55 s.", "r²SCAN single point with density of states (10 atoms, 75 k-points, 600-point k-mesh for the density of states): 7 s on 16 vCPUs (AMD EPYC).", "r²SCAN+SOC single point with density of states (10 atoms, 75 k-points, 600-point k-mesh for the density of states): 60 s on 16 vCPUs (Intel Xeon).", "r²SCAN+SOC single point with band energies (10 atoms, 75 k-points, bands at 13 k-points): 23 s on 16 vCPUs (Intel Xeon).", "Together these used 54 vCPU-minutes."]}}